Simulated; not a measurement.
{"formula": "Cs2NaInBr4", "space_group": "P2/m", "property": "Bader charges", "method": {"name": "r²SCAN+rVV10, with Bader's analysis of the density", "program": "our DFT code", "known_error": "In our tests on over 100 crystals, our DFT code's and VASP's mean charges of an element differed by 0.01 e in the median, and by about 0.3 e at most, in perchlorates, where our DFT code's match a calculation with all the electrons."}, "notes": ["A Bader charge is not an oxidation state: in a salt it's usually smaller, and in an alloy it also counts how the atoms share the space.", "Our own script averages the atoms' charges, and gives any maximum of the density on a bond between two like atoms of a non-metal or metalloid to those atoms.", "The remaining notes are on the crystal's structure and ground state.", "The gap of a halide in r²SCAN+rVV10 is typically 25 to 35% too narrow, by our tests."], "structure": {"cell": {"a": 8.284, "b": 4.707, "c": 8.266, "beta": 108.73}, "sites": [["Cs", "1a", 0, 0, 0], ["Cs", "1e", 0.5, 0.5, 0], ["Na", "1f", 0, 0.5, 0.5], ["In", "1g", 0.5, 0, 0.5], ["Br", "2m", 0.2221, 0, 0.7065], ["Br", "2n", 0.2445, 0.5, 0.2888]], "relaxed_in": "r²SCAN+rVV10", "starting_structure": "a calculated one from the Alexandria database"}, "values": {"mean_charges_e": {"Cs": 0.82, "Na": 0.89, "In": 0.71, "Br": -0.81}, "mean_basin_volumes_Å3": {"Cs": 39.8, "Na": 10.9, "In": 32.1, "Br": 44.9}}, "ground_state": {"method": "r²SCAN+rVV10", "program": "our DFT code", "energy_above_hull_meV_per_atom": 86, "magnetic_order": "none"}, "run_times": {"this_property": ["Our DFT code, r²SCAN+rVV10 single point with Bader charges (8 atoms, 120 k-points): 31 s on 4 vCPUs (Intel Xeon)."]}}